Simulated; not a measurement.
{"formula": "NiIBr", "space_group": "P6_3mc", "property": "effective masses", "method": {"name": "r²SCAN+U+rVV10 without spin–orbit coupling or phonons, as the bare bands' conductivity masses, averaged over each edge's carriers at 300 K", "program": "The DFT code and BoltzTraP2 26.3.1"}, "notes": ["A carrier's mass is the harmonic mean over directions.", "The distance to the next band is the least at one k-point, among the states within 0.1 eV of the edge.", "Spin–orbit coupling on its heavy atoms can change the masses markedly.", "Spin–orbit coupling splits a degenerate valence top, and can make the holes' density-of-states mass lighter.", "The moments are held in their order, which a real crystal may have lost at 300 K. Another order, even of nearly the same energy, can halve or double a heavy mass.", "Values are capped at 50 mₑ. A heavier mass is only rough, and the interpolation's noise can make it far too light.", "These masses can depend strongly on the U, and with the same U two codes differed by a quarter in one of our tests. Real carriers in such a crystal may hop as small polarons, which are left out.", "Coordinates of k are in the reciprocal axes of the conventional cell.", "The remaining notes are on the crystal's structure and ground state.", "A non-collinear magnetic order, of which none was calculated, may be lower.", "In our tests on five chlorides and bromides, the gap in r²SCAN with a U was up to 1.5 eV too narrow.", "With spin–orbit coupling a gap in r²SCAN+U+rVV10 is usually too narrow, so it needn't be nearer the real one than the gap without.", "r²SCAN+U+rVV10 can choose the wrong magnetic order, or give one to a crystal that really has none."], "caution": "Some of these results are doubtful; see the notes after them.", "structure": {"cell": {"a": 3.819, "c": 12.698}, "sites": [["Ni", "2b", "1/3", "2/3", 0], ["I", "2a", 0, 0, 0.1247], ["Br", "2b", "1/3", "2/3", 0.3905]], "relaxed_in": "r²SCAN+U+rVV10 (U = 2.4 eV on Ni)", "starting_structure": "a calculated one, made by putting other elements into a structure from the Materials Project or the Crystallography Open Database and relaxing it with the learned potential PET-OMat"}, "values": {"electron_mass_mₑ": 4.1, "electron_masses_by_direction_mₑ": {"in the ab plane": 2.7, "along c": "over 50"}, "electron_density_of_states_mass_mₑ": 14, "effective_density_of_conduction_states_at_300_K_per_cm3": 1.3e+21, "conduction_bottom_at": "near k = (0.25, 0.25, 0.11)", "distance_to_the_next_conduction_band_of_its_spin_eV": 0.19, "hole_mass_mₑ": 1.3, "hole_masses_by_direction_mₑ": {"in the ab plane": 0.87, "along c": "over 50"}, "hole_density_of_states_mass_mₑ": 3.2, "effective_density_of_valence_states_at_300_K_per_cm3": 1.4e+20, "valence_top_at": "A", "distance_to_the_next_valence_band_of_its_spin_eV": 0.0}, "ground_state": {"method": "r²SCAN+U+rVV10", "program": "dft", "energy_above_hull_meV_per_atom": 26, "magnetic_order": "antiferromagnetic"}, "notes_on_the_results": {"notes": ["Electrons, whose edge lies at a point near k = (0.25, 0.25, 0.11): 2.73 mₑ in the ab plane and 210 along c, with a harmonic mean of 4.06. Their density-of-states mass, with all bands and valleys, is 13.9 mₑ. At the edge's own wavevector, the next band of its spin lies 0.38 eV higher. Among the states within 0.1 eV of the edge, that vertical distance falls to about 0.19 eV.", "Holes, whose edge lies at A: 0.87 mₑ in the ab plane and 1500 along c, with a harmonic mean of 1.31. Their density-of-states mass, with all bands and valleys, is 3.17 mₑ. Two bands of one spin meet at the edge, to within 5 meV.", "The remaining notes are on the crystal's structure and ground state.", "The crystal's relaxation began in space group Cmc2_1 with 6 atoms in the primitive cell, and ended within 0.03 Å of the higher symmetry of space group P6_3mc."], "on_the_method": {"known_error": "We have no test on magnets or on bands as narrow as its electrons', whose masses depend strongly on the functional and the U, and whose real carriers often hop as small polarons."}}, "run_times": {"this_property": ["r²SCAN+U+rVV10 single point with band energies, 6 runs (6 atoms, 300 k-points, spin-polarised): from 13 s (bands at 1 k-point) to 1.7 min (bands at 320 k-points) on 16 vCPUs (Intel Xeon), summing to 4.4 min.", "BoltzTraP2, band interpolation and Boltzmann transport (6 atoms, 8 bands, 641 irreducible k-points): 11 s on 4 vCPUs (AMD EPYC).", "Together these used 71 vCPU-minutes."]}}